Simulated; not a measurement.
{"formula": "Fe8Al4C", "space_group": "Pmm2", "property": "band gap", "method": {"name": "HSE06, without phonons or spin–orbit coupling", "program": "dft", "known_error": "In our tests HSE06 closed several narrow gaps, of up to 0.3 eV, and an optical one of 0.75 eV. A zero can also be false where the real crystal has a lower symmetry."}, "notes": ["The remaining notes are on the crystal's structure and ground state.", "r²SCAN puts the magnetic metals Cr, Fe and Co too low in energy beside many of their compounds, so one that has been made can seem unstable, most of all where that element is among its competing phases.", "r²SCAN can give a metal moments that are too large, or that the real one lacks, and can choose the wrong order."], "values": {"band_gap_eV": 0.0}, "structure": {"cell": {"a": 3.831, "b": 3.873, "c": 10.517}, "sites": [["Fe", "1a", 0, 0, 0], ["Fe", "1a", 0, 0, 0.3092], ["Fe", "1b", 0, 0.5, 0.1536], ["Fe", "1b", 0, 0.5, 0.8043], ["Fe", "1c", 0.5, 0, 0.4705], ["Fe", "1c", 0.5, 0, 0.8005], ["Fe", "1d", 0.5, 0.5, 0.3148], ["Fe", "1d", 0.5, 0.5, 0.6368], ["Al", "1a", 0, 0, 0.6308], ["Al", "1b", 0, 0.5, 0.4634], ["Al", "1c", 0.5, 0, 0.1585], ["Al", "1d", 0.5, 0.5, 0.9775], ["C", "1a", 0, 0, 0.8237]], "relaxed_in": "r²SCAN", "starting_structure": "a calculated one from the Alexandria database"}, "ground_state": {"method": "r²SCAN", "program": "dft", "energy_above_hull_meV_per_atom": 127, "band_gap_eV": 0.0, "magnetic_order": "antiferromagnetic"}, "run_times": {"this_property": ["HSE06 single point with band energies (26 atoms, 50 k-points, bands at 14 k-points, spin-polarised): 3.4 min on 16 vCPUs (AMD EPYC).", "HSE06 single point (26 atoms, 50 k-points, spin-polarised): 2.5 min on 16 vCPUs (AMD EPYC).", "Together these used 94 vCPU-minutes."]}}